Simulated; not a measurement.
{"formula": "V6Rh5Ir", "space_group": "C2/m", "property": "magnetic moments under pressure", "method": {"name": "r²SCAN, from cells of slightly less and more volume with the shape and atoms relaxed, at 0 K", "program": "dft", "known_error": "In our tests of r²SCAN on three strongly magnetic metals, the net moment's fall with pressure was within 12% of the measured one in two of them, but three times too small in YFe₂, and in 29 crystals whose d ln m/d ln V was 1 or more, another meta-GGA found no magnetic order in half, and typically differed by a factor of two in the rest."}, "notes": ["The values leave out spin–orbit coupling.", "The remaining notes are on the crystal's structure and ground state.", "r²SCAN can give a metal moments that are too large, or that the real one lacks, and can choose the wrong order."], "caution": "The crystal's structure or ground state is in some doubt; see the notes after the results.", "structure": {"cell": {"a": 13.508, "b": 3.979, "c": 7.103, "beta": 121.43}, "sites": [["V", "4i", 0.1505, 0, 0.9013], ["V", "4i", 0.1792, 0, 0.4304], ["V", "4i", 0.4726, 0, 0.7218], ["Rh", "2a", 0, 0, 0], ["Rh", "4i", 0.3329, 0, 0.3015], ["Rh", "4i", 0.3338, 0, 0.8654], ["Ir", "2c", 0, 0, 0.5]], "relaxed_in": "r²SCAN", "starting_structure": "a calculated one from the Alexandria database"}, "values": {"log_moment_slope_with_log_volume": 5.7, "hydrostatic_bulk_modulus_GPa": 238}, "ground_state": {"method": "r²SCAN", "program": "dft", "energy_above_hull_meV_per_atom": 26, "magnetic_order": "ferrimagnetic", "kind_of_order_is_decided_in_this_method": false}, "notes_on_the_results": {"notes": ["With 2% less and more volume (steps of 0.02 in ln V), and the shape and atoms relaxed, in the same magnetic order, the pressure changes by +4.97 and −4.53 GPa, which is a bulk modulus of 238 GPa. Each 1% of volume changes a by 0.30%, b by 0.41% and c by 0.27%, and the angles too.", "The integral of the spin density's size, which is 0.34 μB per atom, changes by −11.13% when squeezed and by +11.67% when stretched, so d ln m/d ln V is 5.70. The net moment changes by −0.060 and +0.081 μB per formula unit.", "The remaining notes are on the crystal's structure and ground state.", "The crystal's relaxation began in space group Immm with 12 atoms in the primitive cell, and didn't keep that symmetry.", "The magnetic order is undecided, since the lowest states are too close to rank with confidence.", "Against the structure on which the magnetic orders were first compared, the lowest one's relaxation strains the crystal by up to 2.7% and shifts atoms by up to 0.32 Å."]}, "run_times": {"this_property": ["r²SCAN relaxation in a fixed cell, 9 runs (12 atoms, 540 k-points, spin-polarised): from 53 s (3 steps) to 3.2 min (5 steps) on 16 vCPUs, summing to 17 min."]}}